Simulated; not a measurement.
{"material": "amorphous SiO₂/largely crystalline HfO₂ with an oxide layer of 50% Hg and 50% Mo", "family": "dipole layers between amorphous silica and largely crystalline hafnia", "design": {"dopant": "Mo", "codopant": "Hg", "share": 50}, "added_cations_1e14_per_cm2": {"Hg": 3.63, "Mo": 3.63}, "method": "Learned potentials made this structure. NEP89 quenched the two films, and PET-MAD relaxed them, and then, with every mass set to 25 u, melted the middle of the stack at 5000 K, held it at 3200 K for 4.5 ps, cooled it to 1400 K in 9 ps and then to 100 K, and relaxed it. r²SCAN at 500 eV (PAW, Γ point, dipole correction) then relaxed it for up to 12 steps, towards 0.12 eV/Å. Atoms tagged 0 stayed where the potentials put them, and those tagged 2 moved as one body. The undoped stacks' and crystalline oxides' values were calculated beforehand in the DFT code, with the same PAW files. A threshold shift is the vacuum step of a blank, which is the same stack with a layer of HfO₂, less this stack's.", "check_against_measurements": "This method missed its check: for six elements, differences between mean shifts were 0.32 V off, where 0.25 was allowed and predicting no change gives 0.44. That supports a large change's direction, and not its size. The other quantities are unchecked. No measured shift was compared for Hg. No measured shift was compared for Mo.", "limits": "There is no silicon channel, gate metal or fixed charge, and the layer was put at the interface by hand. The potentials have no explicit long-range electrostatics. PET-MAD's energies favour large dipoles more than r²SCAN's do, so it probably exaggerates differences between layers. The slab's free faces can set its gap. The melt's height is fixed by an assumed volume for each oxide, which the added thickness mostly repeats.", "note": "This is one small glass. Its step scatters from glass to glass by 0.6 to 1.2 V, depending on the layer, so only the mean of many is a prediction. A state's shares are as the DFT code divides it among the atoms, and another division would give other shares.", "zero_of_the_shifts": "The blank only adds HfO₂ to HfO₂, which should shift nothing, yet its vacuum step lies 0.26 ± 0.05 V from that of the stack with no layer, for an unknown cause. So the zero of these shifts is unsure by about that much, and those from the blank were mostly more negative than the measured ones.", "threshold_shift_of_all_cells_V": {"mean": -0.669, "standard_error": 0.073, "cells": 98, "mean_from_the_stack_with_no_layer": -0.416}, "left_out_of_the_mean_because": "the gap was under 0.2 eV", "r2SCAN": {"vacuum_step_hafnia_less_silica_eV": -0.084, "slab_gap_eV": 0.008, "highest_filled_state_shares": {"O": 0.73, "Si": 0.01, "Hf": 0.02, "Hg": 0.23, "Mo": 0.01}, "lowest_empty_state_shares": {"O": 0.75, "Si": 0.01, "Hf": 0.02, "Hg": 0.21, "Mo": 0.01}, "threshold_shift_V": -1.378, "largest_force_left_eV_per_angstrom": 0.047, "dopants": {"Hg": {"effective_coordination_number": 2.28, "oxygen_bond_angstrom": 2.155, "share_of_its_oxygens_on_Si": 0.25, "share_of_its_oxygens_on_Hf": 0.12}, "Mo": {"effective_coordination_number": 3.74, "oxygen_bond_angstrom": 1.76, "share_of_its_oxygens_on_Si": 0.25, "share_of_its_oxygens_on_Hf": 0.31}}, "Si_O_Si_bridges": 45, "oxygens_on_one_Si": 6, "O_O_bonds": 0}, "structure_from_the_learned_potentials": {"cell_angstrom": [10.5, 10.5, 30.0], "elements": "O Si O O O O O O O O O O O Si Si Si O O Si Si O O O O Si Si O Si Si O Si O Si O O O O Si O Si Si O O O Si O O O O O Si O O O O O O O Si O Si O Si O O Si Si Si Si O O O Hf O O Hf Hf O O O O O O O O O O O O Hf O O O Hf O Hf O O O O O O Hf O Hf O O Hf Hf Hf O O Hf O O O Hf Hf O O O O Hf O Hf Hf O Hf O Hf O Hf O O Hf Hf O O O Hf O O O Hf O O O O O Hg Mo O O O Mo O O O O Mo O Mo Hg O O Hg O Hg", "tags": "011001110001000011001101111100011001001110000010100101100001111000110011111211222221112122211112112122211122112122221122112121221122211222111212111111111111111111111111", "positions_angstrom": [[9.02, 7.674, 6.088], [6.169, 9.302, 14.228], [3.195, 6.472, 10.755], [6.569, 7.898, 8.698], [5.704, 0.952, 7.74], [2.758, 9.014, 12.53], [4.558, 7.095, 12.789], [1.983, 2.004, 9.593], [7.184, 9.766, 6.15], [5.627, 4.313, 5.522], [6.888, 3.154, 7.407], [1.273, 3.311, 11.692], [9.786, 10.264, 6.048], [10.114, 6.482, 6.426], [3.222, 9.884, 6.368], [6.782, 3.162, 5.779], [0.192, 9.028, 11.79], [9.828, 6.671, 12.639], [4.653, 4.762, 6.788], [9.652, 3.538, 6.063], [5.748, 6.202, 10.457], [0.668, 6.795, 10.412], [3.261, 10.345, 7.92], [5.438, 2.688, 9.795], [4.525, 6.016, 11.551], [2.0, 6.212, 9.737], [2.051, 9.881, 10.197], [10.116, 7.584, 11.328], [9.175, 4.836, 8.685], [6.327, 1.685, 5.288], [5.993, 0.391, 6.216], [7.391, 9.986, 10.275], [1.609, 9.818, 11.76], [0.166, 2.249, 5.921], [3.303, 5.57, 6.363], [6.383, 1.547, 11.911], [5.41, 5.811, 7.754], [2.508, 6.942, 6.78], [4.882, 0.2, 10.659], [4.964, 1.809, 11.077], [7.853, 8.701, 9.418], [2.224, 7.022, 8.373], [3.272, 8.268, 6.288], [9.987, 6.098, 8.018], [8.67, 9.215, 6.579], [1.891, 0.118, 5.747], [8.734, 7.773, 10.448], [4.352, 3.371, 7.624], [3.659, 2.12, 11.914], [10.084, 5.055, 5.616], [0.534, 0.724, 6.45], [10.045, 4.053, 9.903], [1.067, 7.062, 6.069], [1.429, 0.785, 12.384], [4.532, 4.549, 12.141], [8.748, 9.251, 8.2], [8.274, 3.358, 5.207], [9.363, 3.619, 7.646], [5.638, 2.512, 8.213], [2.226, 2.656, 14.08], [6.343, 10.466, 11.388], [4.593, 9.028, 14.47], [1.136, 3.393, 10.067], [4.597, 10.316, 5.648], [0.81, 0.624, 8.08], [6.348, 6.304, 8.954], [2.165, 2.228, 12.542], [3.581, 8.117, 13.58], [2.168, 0.381, 8.97], [7.698, 5.417, 8.949], [6.434, 9.505, 12.645], [1.97, 4.622, 9.415], [0.229, 7.682, 19.412], [9.246, 0.953, 15.994], [8.97, 8.997, 19.186], [1.968, 0.819, 24.36], [1.953, 10.306, 20.631], [8.994, 6.511, 19.096], [3.717, 7.218, 24.792], [3.717, 10.025, 24.733], [7.216, 10.027, 24.741], [7.218, 1.968, 24.791], [3.717, 4.776, 24.738], [7.827, 2.72, 14.47], [9.275, 3.876, 18.926], [3.583, 7.812, 17.305], [8.957, 4.822, 22.784], [1.872, 1.243, 19.132], [8.966, 7.544, 22.977], [8.966, 0.822, 24.363], [5.466, 10.07, 22.779], [3.257, 2.678, 17.185], [2.049, 9.881, 16.155], [5.403, 10.33, 20.626], [0.225, 8.892, 21.111], [1.967, 6.07, 24.365], [7.316, 3.645, 20.985], [3.67, 0.953, 20.854], [8.956, 10.071, 22.779], [1.869, 3.727, 19.225], [7.215, 4.778, 24.746], [5.466, 4.822, 22.784], [5.468, 0.821, 24.364], [1.036, 4.487, 15.642], [5.473, 5.068, 20.616], [1.959, 8.978, 19.149], [3.717, 1.966, 24.791], [0.218, 3.407, 23.265], [0.241, 2.365, 19.616], [1.983, 5.111, 20.661], [1.965, 4.818, 22.782], [3.696, 3.648, 21.094], [3.719, 8.656, 23.262], [1.968, 2.292, 22.973], [5.467, 7.543, 22.979], [1.964, 10.067, 22.778], [3.755, 7.646, 19.448], [8.991, 5.114, 20.613], [0.215, 10.026, 24.73], [0.218, 7.218, 24.791], [3.695, 8.911, 21.122], [5.372, 1.222, 19.065], [0.218, 8.655, 23.261], [4.874, 2.632, 14.95], [7.217, 3.412, 23.268], [8.93, 10.344, 20.644], [7.219, 7.22, 24.793], [3.718, 3.407, 23.264], [0.144, 3.658, 21.174], [7.061, 2.341, 19.341], [0.219, 1.967, 24.79], [8.966, 6.072, 24.368], [5.47, 2.294, 22.979], [7.228, 8.917, 21.145], [7.218, 7.678, 19.467], [5.468, 6.071, 24.369], [8.967, 2.295, 22.977], [0.216, 4.776, 24.736], [7.246, 6.186, 20.907], [3.643, 2.436, 19.36], [3.742, 6.182, 20.936], [1.967, 7.541, 22.975], [7.173, 2.321, 17.22], [7.217, 8.661, 23.265], [8.972, 1.374, 19.214], [5.478, 8.952, 19.211], [8.966, 6.067, 15.712], [7.168, 7.606, 17.335], [6.627, 0.036, 15.144], [6.046, 3.962, 13.584], [3.341, 3.297, 15.531], [0.21, 6.204, 20.916], [7.076, 7.986, 14.502], [3.622, 4.96, 15.536], [7.678, 1.512, 15.723], [1.979, 6.498, 19.177], [5.413, 3.699, 19.157], [0.205, 0.913, 21.026], [6.27, 5.416, 15.689], [7.364, 6.727, 15.842], [5.475, 6.479, 19.155], [2.139, 8.213, 16.381], [0.358, 5.59, 14.107], [2.466, 7.498, 14.614], [0.631, 7.654, 17.13], [10.272, 4.441, 17.213], [7.14, 0.922, 20.837], [8.042, 5.202, 12.416]]}, "structure_after_r2SCAN": {"cell_angstrom": [10.5, 10.5, 30.0], "elements": "O Si O O O O O O O O O O O Si Si Si O O Si Si O O O O Si Si O Si Si O Si O Si O O O O Si O Si Si O O O Si O O O O O Si O O O O O O O Si O Si O Si O O Si Si Si Si O O O Hf O O Hf Hf O O O O O O O O O O O O Hf O O O Hf O Hf O O O O O O Hf O Hf O O Hf Hf Hf O O Hf O O O Hf Hf O O O O Hf O Hf Hf O Hf O Hf O Hf O O Hf Hf O O O Hf O O O Hf O O O O O Hg Mo O O O Mo O O O O Mo O Mo Hg O O Hg O Hg", "tags": "011001110001000011001101111100011001001110000010100101100001111000110011111211222221112122211112112122211122112122221122112121221122211222111212111111111111111111111111", "positions_angstrom": [[9.02, 7.674, 6.088], [6.199, 9.171, 14.068], [3.205, 6.248, 10.751], [6.569, 7.898, 8.698], [5.704, 0.952, 7.74], [2.784, 8.98, 12.515], [4.467, 7.002, 12.821], [1.981, 1.992, 9.588], [7.184, 9.766, 6.15], [5.627, 4.313, 5.522], [6.888, 3.154, 7.407], [1.268, 3.298, 11.664], [9.786, 10.264, 6.048], [10.114, 6.482, 6.426], [3.222, 9.884, 6.368], [6.782, 3.162, 5.779], [0.208, 8.978, 11.806], [9.818, 6.608, 12.605], [4.653, 4.762, 6.788], [9.652, 3.538, 6.063], [5.76, 6.22, 10.466], [0.695, 6.768, 10.417], [3.261, 10.345, 7.92], [5.473, 2.694, 9.798], [4.565, 5.967, 11.57], [2.001, 6.161, 9.711], [2.039, 9.856, 10.177], [10.121, 7.555, 11.314], [9.175, 4.836, 8.685], [6.327, 1.685, 5.288], [5.993, 0.391, 6.216], [7.385, 10.003, 10.216], [1.624, 9.77, 11.748], [0.166, 2.249, 5.921], [3.303, 5.57, 6.363], [6.334, 1.447, 11.901], [5.41, 5.811, 7.754], [2.508, 6.942, 6.78], [4.841, 0.197, 10.549], [4.952, 1.78, 11.035], [7.857, 8.693, 9.407], [2.224, 7.022, 8.373], [3.272, 8.268, 6.288], [9.987, 6.098, 8.018], [8.67, 9.215, 6.579], [1.891, 0.118, 5.747], [8.748, 7.771, 10.432], [4.352, 3.371, 7.624], [3.646, 2.133, 11.848], [10.084, 5.055, 5.616], [0.534, 0.724, 6.45], [10.013, 4.038, 9.917], [1.067, 7.062, 6.069], [1.427, 0.751, 12.337], [4.735, 4.486, 12.152], [8.748, 9.251, 8.2], [8.274, 3.358, 5.207], [9.363, 3.619, 7.646], [5.638, 2.512, 8.213], [2.244, 2.59, 14.03], [6.278, 10.395, 11.299], [4.642, 8.978, 14.441], [1.116, 3.37, 10.042], [4.597, 10.316, 5.648], [0.81, 0.624, 8.08], [6.348, 6.304, 8.954], [2.154, 2.191, 12.49], [3.549, 8.082, 13.624], [2.168, 0.381, 8.97], [7.698, 5.417, 8.949], [6.313, 9.32, 12.459], [1.895, 4.59, 9.314], [0.218, 7.304, 19.206], [9.387, 0.914, 15.735], [8.995, 8.609, 19.017], [2.002, 0.435, 24.174], [2.0, 9.925, 20.44], [9.012, 6.11, 18.887], [3.751, 6.834, 24.606], [3.751, 9.641, 24.546], [7.25, 9.643, 24.554], [7.253, 1.584, 24.604], [3.752, 4.392, 24.552], [7.918, 2.755, 14.321], [9.27, 3.478, 18.745], [3.691, 7.566, 17.164], [8.992, 4.438, 22.598], [1.92, 0.865, 18.928], [9.0, 7.16, 22.79], [9.001, 0.438, 24.176], [5.5, 9.686, 22.593], [3.386, 2.441, 17.026], [2.123, 9.827, 16.276], [5.446, 9.964, 20.469], [0.296, 8.529, 20.888], [2.002, 5.686, 24.178], [7.355, 3.273, 20.804], [3.706, 0.586, 20.667], [8.99, 9.687, 22.592], [1.9, 3.353, 19.037], [7.249, 4.394, 24.56], [5.5, 4.438, 22.597], [5.503, 0.437, 24.178], [1.101, 4.459, 15.612], [5.51, 4.689, 20.456], [2.011, 8.627, 18.849], [3.751, 1.582, 24.604], [0.252, 3.023, 23.078], [0.266, 1.98, 19.421], [2.01, 4.743, 20.486], [1.999, 4.434, 22.596], [3.736, 3.28, 20.896], [3.753, 8.272, 23.075], [2.002, 1.907, 22.787], [5.502, 7.159, 22.793], [1.999, 9.683, 22.591], [3.815, 7.26, 19.252], [9.018, 4.73, 20.452], [0.249, 9.642, 24.544], [0.252, 6.834, 24.604], [3.701, 8.543, 20.908], [5.436, 0.851, 18.888], [0.252, 8.271, 23.074], [4.961, 2.509, 14.734], [7.252, 3.028, 23.081], [8.971, 9.963, 20.476], [7.253, 6.836, 24.607], [3.752, 3.023, 23.078], [0.173, 3.284, 20.972], [7.143, 1.967, 19.189], [0.253, 1.583, 24.603], [9.0, 5.688, 24.181], [5.504, 1.91, 22.792], [7.265, 8.558, 20.957], [7.266, 7.304, 19.302], [5.503, 5.687, 24.182], [9.002, 1.911, 22.79], [0.25, 4.392, 24.549], [7.282, 5.818, 20.741], [3.689, 2.07, 19.184], [3.774, 5.804, 20.738], [2.002, 7.157, 22.789], [7.214, 2.003, 17.027], [7.251, 8.276, 23.078], [9.01, 0.964, 19.01], [5.522, 8.571, 19.054], [8.965, 5.879, 15.53], [7.165, 7.361, 17.178], [6.813, -0.05, 14.829], [6.232, 3.801, 13.452], [3.448, 3.154, 15.416], [0.233, 5.833, 20.711], [7.108, 7.86, 14.341], [3.698, 4.818, 15.474], [7.799, 1.41, 15.487], [2.006, 6.132, 18.97], [5.469, 3.319, 18.978], [0.256, 0.548, 20.827], [6.28, 5.257, 15.436], [7.377, 6.561, 15.653], [5.526, 6.089, 18.964], [2.146, 8.158, 16.516], [0.426, 5.589, 14.1], [2.43, 7.535, 14.668], [0.557, 7.506, 17.022], [10.284, 4.198, 17.1], [7.19, 0.564, 20.676], [8.23, 5.021, 12.168]]}, "run_times": ["melt and quench of 2 cells with the learned potential PET-MAD, 64 runs (168 atoms): 3,523 to 6,731 s each on 4 vCPUs (AMD EPYC, Intel Xeon).", "r²SCAN relaxation, 121 runs (168 atoms): 166 to 1,417 s each on 16 vCPUs (AMD EPYC, Intel Xeon).", "HSE06 single point, 3 runs (168 atoms): 482 to 1,076 s each on 16 vCPUs (AMD EPYC, Intel Xeon)."]}